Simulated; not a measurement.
{"material": "amorphous Ga₁O₀.₉₁N₀.₃₉ on 4H-SiC", "family": "amorphous insulators on GaN and silicon carbide", "design": {"channel": "4H-SiC", "host": "Ga", "guest": null, "share": 0.4, "nitrogen": 0.3}, "what": "one periodic stack of amorphous Ga₁O₀.₉₁N₀.₃₉ and 4H-SiC(0001), with two interfaces", "formula": "Ga54C120H24N24O57Si120", "method": "Quenched from the melt with the learned potential PET-MAD, and partly relaxed in r²SCAN with the channel's inner planes held. The barriers use this stack's line-up, HSE06 edges for the channel, and dielectric-dependent PBE0 edges for the vibrating glass. The channel is two mirrored halves, whose backs are capped with hydrogen and face each other across a gap.", "check_against_measurements": {"summary": "Barriers for holes were compared with 18 photoemission values from three groups, mostly of simple oxides on GaN. A change of insulator within one group's values was 0.63 eV off, against 1.03 eV for predicting no change, but among the metal oxides alone it was hardly better than predicting no change. Barriers for electrons failed the same check (1.6 eV off, no better than no change), and oxynitrides, the interface's own dipole and the other properties are unchecked.", "properties": {"barrier for holes": {"bar": "missed, with an error in a change of 0.63 eV, where 0.5 was allowed and predicting no change gives 1.03", "least_change_taken_as_resolved": "0.65 eV"}}, "failed": {"barrier for electrons": "an error in a change of 1.63 eV, against a bar of 0.50 and 1.60 for predicting no change"}}, "known_limit": "Against 12 measured cases on GaN and SiC, ten of this method's conduction edges were within about 0.8 eV, as often high as low. MgO's was about 3 eV too low, and that of an oxide of Al and Ti 1.5 eV too high. So a change in the barrier for electrons between insulators was no better than predicting none.", "caveats": ["By our own rule, a cell is partly crystallised if its cations' strongest Bragg peak is over half a perfect crystal's. Glassy ones have 0.15 to 0.4 of it, and some lie between.", "The hybrid's gaps of these glasses can miss those of real films by about 2 eV either way. Silica's is 9.9 eV against a measured 8.9 (Afanas'ev and Stesmans, 2000), and MgO's barriers on GaN are 2.3 eV for holes and 0.1 for electrons, against a measured 1.2 and 2.8 (Supardan and colleagues, 2019)."], "quench_ps": 14.1, "partly_crystallised": false, "strongest_bragg_peak_of_the_cations": 0.177, "barriers_ev": {"electrons": -1.115, "holes": 1.308}, "r2scan_gap_at_one_k_point_ev": 1.789, "largest_force_left_ev_angstrom": 0.082, "structure_from_learned_potential": {"lattice_angstrom": [[9.228, 5.328, 0.0], [-9.228, 5.328, 0.0], [0.0, 0.0, 47.419]], "sites_fractional": [["Si", 0.0069, 0.5079, 0.5774], ["Si", 0.1675, 0.8379, 0.5785], ["Si", 0.9986, 0.0052, 0.5802], ["Si", 0.169, 0.343, 0.5793], ["Si", 0.3376, 0.677, 0.5781], ["Si", 0.3356, 0.1721, 0.5802], ["Si", 0.4995, 0.5033, 0.5774], ["Si", 0.6635, 0.834, 0.575], ["Si", 0.5026, 0.0075, 0.5777], ["Si", 0.6708, 0.341, 0.5784], ["Si", 0.8335, 0.6731, 0.5783], ["Si", 0.8375, 0.1732, 0.5757], ["C", 0.1703, 0.6733, 0.5647], ["C", 0.3351, 0.0058, 0.5654], ["C", 0.1675, 0.1718, 0.5668], ["C", 0.3352, 0.5074, 0.5651], ["C", 0.5005, 0.8406, 0.5639], ["C", 0.5014, 0.3362, 0.5652], ["C", 0.6667, 0.6681, 0.5637], ["C", 0.834, 0.0027, 0.5646], ["C", 0.6686, 0.1731, 0.5645], ["C", 0.8373, 0.507, 0.5654], ["C", 0.9999, 0.8392, 0.5656], ["C", 0.0042, 0.3404, 0.5637], ["Si", 0.1672, 0.6676, 0.5249], ["Si", 0.3335, 0.0014, 0.5253], ["Si", 0.1667, 0.1673, 0.5259], ["Si", 0.3332, 0.501, 0.5251], ["Si", 0.4994, 0.8344, 0.5243], ["Si", 0.4998, 0.3331, 0.5252], ["Si", 0.6667, 0.6662, 0.5244], ["Si", 0.8343, 0.0004, 0.5247], ["Si", 0.6666, 0.1679, 0.5247], ["Si", 0.8339, 0.5012, 0.5251], ["Si", 0.9999, 0.8346, 0.5254], ["Si", 0.0013, 0.3348, 0.5245], ["C", 0.1667, 0.5, 0.5117], ["C", 0.3333, 0.8333, 0.5117], ["C", 0.1667, 1.0, 0.5117], ["C", 0.3333, 0.3333, 0.5117], ["C", 0.5, 0.6667, 0.5117], ["C", 0.5, 0.1667, 0.5117], ["C", 0.6667, 0.5, 0.5117], ["C", 0.8333, 0.8333, 0.5117], ["C", 0.6667, 1.0, 0.5117], ["C", 0.8333, 0.3333, 0.5117], ["C", 0.0, 0.6667, 0.5117], ["C", 0.0, 0.1667, 0.5117], ["Si", 0.1667, 0.5, 0.4717], ["Si", 0.3333, 0.8333, 0.4717], ["Si", 0.1667, 1.0, 0.4717], ["Si", 0.3333, 0.3333, 0.4717], ["Si", 0.5, 0.6667, 0.4717], ["Si", 0.5, 0.1667, 0.4717], ["Si", 0.6667, 0.5, 0.4717], ["Si", 0.8333, 0.8333, 0.4717], ["Si", 0.6667, 1.0, 0.4717], ["Si", 0.8333, 0.3333, 0.4717], ["Si", 0.0, 0.6667, 0.4717], ["Si", 0.0, 0.1667, 0.4717], ["C", 0.1667, 0.6667, 0.4584], ["C", 0.3333, 0.0, 0.4584], ["C", 0.1667, 0.1667, 0.4584], ["C", 0.3333, 0.5, 0.4584], ["C", 0.5, 0.8333, 0.4584], ["C", 0.5, 0.3333, 0.4584], ["C", 0.6667, 0.6667, 0.4584], ["C", 0.8333, 0.0, 0.4584], ["C", 0.6667, 0.1667, 0.4584], ["C", 0.8333, 0.5, 0.4584], ["C", 0.0, 0.8333, 0.4584], ["C", 0.0, 0.3333, 0.4584], ["Si", 0.1667, 0.6667, 0.4186], ["Si", 0.3333, 0.0, 0.4186], ["Si", 0.1667, 0.1667, 0.4186], ["Si", 0.3333, 0.5, 0.4186], ["Si", 0.5, 0.8333, 0.4186], ["Si", 0.5, 0.3333, 0.4186], ["Si", 0.6667, 0.6667, 0.4186], ["Si", 0.8333, 0.0, 0.4186], ["Si", 0.6667, 0.1667, 0.4186], ["Si", 0.8333, 0.5, 0.4186], ["Si", 0.0, 0.8333, 0.4186], ["Si", 0.0, 0.3333, 0.4186], ["C", 1.0, 0.5, 0.4055], ["C", 0.1667, 0.8333, 0.4055], ["C", 0.0, 0.0, 0.4055], ["C", 0.1667, 0.3333, 0.4055], ["C", 0.3333, 0.6667, 0.4055], ["C", 0.3333, 0.1667, 0.4055], ["C", 0.5, 0.5, 0.4055], ["C", 0.6667, 0.8333, 0.4055], ["C", 0.5, 1.0, 0.4055], ["C", 0.6667, 0.3333, 0.4055], ["C", 0.8333, 0.6667, 0.4055], ["C", 0.8333, 0.1667, 0.4055], ["Si", 1.0, 0.5, 0.3655], ["Si", 0.1667, 0.8333, 0.3655], ["Si", 0.0, 0.0, 0.3655], ["Si", 0.1667, 0.3333, 0.3655], ["Si", 0.3333, 0.6667, 0.3655], ["Si", 0.3333, 0.1667, 0.3655], ["Si", 0.5, 0.5, 0.3655], ["Si", 0.6667, 0.8333, 0.3655], ["Si", 0.5, 1.0, 0.3655], ["Si", 0.6667, 0.3333, 0.3655], ["Si", 0.8333, 0.6667, 0.3655], ["Si", 0.8333, 0.1667, 0.3655], ["C", 0.1667, 0.6667, 0.3522], ["C", 0.3333, 0.0, 0.3522], ["C", 0.1667, 0.1667, 0.3522], ["C", 0.3333, 0.5, 0.3522], ["C", 0.5, 0.8333, 0.3522], ["C", 0.5, 0.3333, 0.3522], ["C", 0.6667, 0.6667, 0.3522], ["C", 0.8333, 0.0, 0.3522], ["C", 0.6667, 0.1667, 0.3522], ["C", 0.8333, 0.5, 0.3522], ["C", 0.0, 0.8333, 0.3522], ["C", 0.0, 0.3333, 0.3522], ["H", 0.1667, 0.6667, 0.3297], ["H", 0.3333, 0.0, 0.3297], ["H", 0.1667, 0.1667, 0.3297], ["H", 0.3333, 0.5, 0.3297], ["H", 0.5, 0.8333, 0.3297], ["H", 0.5, 0.3333, 0.3297], ["H", 0.6667, 0.6667, 0.3297], ["H", 0.8333, 0.0, 0.3297], ["H", 0.6667, 0.1667, 0.3297], ["H", 0.8333, 0.5, 0.3297], ["H", 0.0, 0.8333, 0.3297], ["H", 0.0, 0.3333, 0.3297], ["Si", 0.9966, 0.4998, 0.0009], ["Si", 0.1627, 0.8321, 0.0009], ["Si", 0.9936, 0.9968, 0.9999], ["Si", 0.1588, 0.3321, 0.9986], ["Si", 0.3301, 0.6653, 0.9992], ["Si", 0.3298, 0.1659, 0.0005], ["Si", 0.4947, 0.4966, 0.9985], ["Si", 0.6629, 0.8308, 0.9985], ["Si", 0.4941, 0.9956, 0.0003], ["Si", 0.6615, 0.3293, 0.9989], ["Si", 0.8284, 0.6614, 0.0016], ["Si", 0.8276, 0.1653, 0.0003], ["C", 0.1646, 0.6669, 0.0134], ["C", 0.3286, 0.9988, 0.0134], ["C", 0.162, 0.1664, 0.0124], ["C", 0.3277, 0.4969, 0.0121], ["C", 0.497, 0.83, 0.013], ["C", 0.4966, 0.3318, 0.013], ["C", 0.662, 0.6641, 0.0127], ["C", 0.8293, 0.999, 0.0129], ["C", 0.6622, 0.1641, 0.0132], ["C", 0.829, 0.4957, 0.0137], ["C", 0.9962, 0.8318, 0.0137], ["C", 0.9954, 0.3321, 0.0133], ["Si", 0.1667, 0.667, 0.0532], ["Si", 0.3326, 0.9998, 0.0532], ["Si", 0.1659, 0.1672, 0.0527], ["Si", 0.3323, 0.4992, 0.0524], ["Si", 0.4998, 0.8325, 0.0527], ["Si", 0.4997, 0.3333, 0.0528], ["Si", 0.6654, 0.6662, 0.0527], ["Si", 0.8324, 0.9997, 0.0528], ["Si", 0.6661, 0.1664, 0.0529], ["Si", 0.8323, 0.4989, 0.0532], ["Si", 0.9995, 0.8334, 0.0533], ["Si", 0.9994, 0.3331, 0.0531], ["C", 0.1667, 0.5, 0.0663], ["C", 0.3333, 0.8333, 0.0663], ["C", 0.1667, 1.0, 0.0663], ["C", 0.3333, 0.3333, 0.0663], ["C", 0.5, 0.6667, 0.0663], ["C", 0.5, 0.1667, 0.0663], ["C", 0.6667, 0.5, 0.0663], ["C", 0.8333, 0.8333, 0.0663], ["C", 0.6667, 1.0, 0.0663], ["C", 0.8333, 0.3333, 0.0663], ["C", 0.0, 0.6667, 0.0663], ["C", 0.0, 0.1667, 0.0663], ["Si", 0.1667, 0.5, 0.1062], ["Si", 0.3333, 0.8333, 0.1062], ["Si", 0.1667, 1.0, 0.1062], ["Si", 0.3333, 0.3333, 0.1062], ["Si", 0.5, 0.6667, 0.1062], ["Si", 0.5, 0.1667, 0.1062], ["Si", 0.6667, 0.5, 0.1062], ["Si", 0.8333, 0.8333, 0.1062], ["Si", 0.6667, 1.0, 0.1062], ["Si", 0.8333, 0.3333, 0.1062], ["Si", 0.0, 0.6667, 0.1062], ["Si", 0.0, 0.1667, 0.1062], ["C", 0.1667, 0.6667, 0.1195], ["C", 0.3333, 0.0, 0.1195], ["C", 0.1667, 0.1667, 0.1195], ["C", 0.3333, 0.5, 0.1195], ["C", 0.5, 0.8333, 0.1195], ["C", 0.5, 0.3333, 0.1195], ["C", 0.6667, 0.6667, 0.1195], ["C", 0.8333, 0.0, 0.1195], ["C", 0.6667, 0.1667, 0.1195], ["C", 0.8333, 0.5, 0.1195], ["C", 0.0, 0.8333, 0.1195], ["C", 0.0, 0.3333, 0.1195], ["Si", 0.1667, 0.6667, 0.1593], ["Si", 0.3333, 0.0, 0.1593], ["Si", 0.1667, 0.1667, 0.1593], ["Si", 0.3333, 0.5, 0.1593], ["Si", 0.5, 0.8333, 0.1593], ["Si", 0.5, 0.3333, 0.1593], ["Si", 0.6667, 0.6667, 0.1593], ["Si", 0.8333, 0.0, 0.1593], ["Si", 0.6667, 0.1667, 0.1593], ["Si", 0.8333, 0.5, 0.1593], ["Si", 0.0, 0.8333, 0.1593], ["Si", 0.0, 0.3333, 0.1593], ["C", 1.0, 0.5, 0.1725], ["C", 0.1667, 0.8333, 0.1725], ["C", 0.0, 0.0, 0.1725], ["C", 0.1667, 0.3333, 0.1725], ["C", 0.3333, 0.6667, 0.1725], ["C", 0.3333, 0.1667, 0.1725], ["C", 0.5, 0.5, 0.1725], ["C", 0.6667, 0.8333, 0.1725], ["C", 0.5, 1.0, 0.1725], ["C", 0.6667, 0.3333, 0.1725], ["C", 0.8333, 0.6667, 0.1725], ["C", 0.8333, 0.1667, 0.1725], ["Si", 1.0, 0.5, 0.2124], ["Si", 0.1667, 0.8333, 0.2124], ["Si", 0.0, 0.0, 0.2124], ["Si", 0.1667, 0.3333, 0.2124], ["Si", 0.3333, 0.6667, 0.2124], ["Si", 0.3333, 0.1667, 0.2124], ["Si", 0.5, 0.5, 0.2124], ["Si", 0.6667, 0.8333, 0.2124], ["Si", 0.5, 1.0, 0.2124], ["Si", 0.6667, 0.3333, 0.2124], ["Si", 0.8333, 0.6667, 0.2124], ["Si", 0.8333, 0.1667, 0.2124], ["C", 0.1667, 0.6667, 0.2257], ["C", 0.3333, 0.0, 0.2257], ["C", 0.1667, 0.1667, 0.2257], ["C", 0.3333, 0.5, 0.2257], ["C", 0.5, 0.8333, 0.2257], ["C", 0.5, 0.3333, 0.2257], ["C", 0.6667, 0.6667, 0.2257], ["C", 0.8333, 0.0, 0.2257], ["C", 0.6667, 0.1667, 0.2257], ["C", 0.8333, 0.5, 0.2257], ["C", 0.0, 0.8333, 0.2257], ["C", 0.0, 0.3333, 0.2257], ["H", 0.1667, 0.6667, 0.2483], ["H", 0.3333, 0.0, 0.2483], ["H", 0.1667, 0.1667, 0.2483], ["H", 0.3333, 0.5, 0.2483], ["H", 0.5, 0.8333, 0.2483], ["H", 0.5, 0.3333, 0.2483], ["H", 0.6667, 0.6667, 0.2483], ["H", 0.8333, 0.0, 0.2483], ["H", 0.6667, 0.1667, 0.2483], ["H", 0.8333, 0.5, 0.2483], ["H", 0.0, 0.8333, 0.2483], ["H", 0.0, 0.3333, 0.2483], ["Ga", 0.1465, 0.0787, 0.6904], ["Ga", 0.8966, 0.0543, 0.7934], ["Ga", 0.4769, 0.6304, 0.9049], ["O", 0.0659, 0.7663, 0.7184], ["N", 0.9919, 0.0052, 0.6184], ["O", 0.8172, 0.04, 0.7025], ["N", 0.5903, 0.1575, 0.6712], ["O", 0.1583, 0.9629, 0.828], ["O", 0.0205, 0.446, 0.7867], ["O", 0.3829, 0.015, 0.8749], ["N", 0.9915, 0.9943, 0.9632], ["O", 0.4974, 0.4955, 0.6119], ["N", 0.1714, 0.9506, 0.669], ["Ga", 0.1386, 0.3781, 0.7981], ["Ga", 0.6306, 0.3544, 0.687], ["Ga", 0.9567, 0.8135, 0.8258], ["Ga", 0.8725, 0.2075, 0.8874], ["N", 0.2142, 0.2061, 0.8674], ["O", 0.5218, 0.3706, 0.657], ["O", 0.4112, 0.5742, 0.8687], ["Ga", 0.8363, 0.6997, 0.8886], ["N", 0.5414, 0.3581, 0.7208], ["Ga", 0.4478, 0.1704, 0.7894], ["Ga", 0.0431, 0.0401, 0.8863], ["Ga", 0.553, 0.8954, 0.9439], ["O", 0.2873, 0.4748, 0.9144], ["O", 0.4629, 0.0583, 0.8183], ["O", 0.8651, 0.5078, 0.747], ["Ga", 0.4294, 0.4711, 0.8004], ["O", 0.7183, 0.0526, 0.7991], ["O", 0.8512, 0.3349, 0.9117], ["O", 0.7466, 0.9843, 0.6478], ["O", 0.3767, 0.2796, 0.8087], ["N", 0.6819, 0.3507, 0.6156], ["Ga", 0.2331, 0.8645, 0.7444], ["Ga", 0.6581, 0.7477, 0.7858], ["Ga", 0.0198, 0.1999, 0.6372], ["Ga", 0.3302, 0.3484, 0.6393], ["O", 0.4723, 0.8012, 0.9099], ["O", 0.8829, 0.5759, 0.8726], ["O", 0.4937, 0.8374, 0.6712], ["Ga", 0.3069, 0.9241, 0.8394], ["N", 0.9358, 0.1003, 0.9074], ["O", 0.8352, 0.6584, 0.967], ["N", 0.2125, 0.6888, 0.7606], ["O", 0.6441, 0.8159, 0.6092], ["Ga", 0.1983, 0.1621, 0.8279], ["O", 0.33, 0.8706, 0.7104], ["N", 0.1666, 0.233, 0.6686], ["O", 0.1815, 0.0298, 0.9107], ["O", 0.0162, 0.5083, 0.6124], ["Ga", 0.9747, 0.1783, 0.7247], ["Ga", 0.2255, 0.4077, 0.6927], ["O", 0.1643, 0.8396, 0.6123], ["N", 0.8288, 0.5014, 0.6856], ["O", 0.243, 0.7304, 0.8282], ["O", 0.8377, 0.8637, 0.8025], ["O", 0.501, 0.8709, 0.8505], ["O", 0.0421, 0.3841, 0.8726], ["O", 0.416, 0.5741, 0.7174], ["O", 0.099, 0.108, 0.725], ["N", 0.3364, 0.1705, 0.6177], ["Ga", 0.345, 0.1605, 0.8896], ["O", 0.8175, 0.679, 0.6133], ["O", 0.3247, 0.1612, 0.9651], ["N", 0.0656, 0.1875, 0.8073], ["O", 0.1058, 0.6132, 0.9191], ["O", 0.6286, 0.0648, 0.9197], ["Ga", 0.7789, 0.5017, 0.7854], ["Ga", 0.4957, 0.3317, 0.9468], ["Ga", 0.3762, 0.6586, 0.7519], ["Ga", 0.5316, 0.971, 0.8864], ["O", 0.2639, 0.4671, 0.8278], ["O", 0.8503, 0.1871, 0.6097], ["Ga", 0.8682, 0.6355, 0.7155], ["Ga", 0.2297, 0.3992, 0.8737], ["Ga", 0.0035, 0.6655, 0.9455], ["O", 0.3247, 0.662, 0.9647], ["O", 0.7087, 0.1217, 0.8645], ["N", 0.1738, 0.3585, 0.6157], ["N", 0.665, 0.8305, 0.9623], ["Ga", 0.1647, 0.9908, 0.6312], ["O", 0.483, 0.3053, 0.9094], ["O", 0.8524, 0.0542, 0.7547], ["N", 0.5801, 0.8174, 0.7564], ["O", 0.5114, 0.0139, 0.6132], ["O", 0.6767, 0.6889, 0.6573], ["N", 0.9208, 0.2929, 0.6593], ["O", 0.3481, 0.6988, 0.6129], ["Ga", 0.9789, 0.5021, 0.8907], ["N", 0.6514, 0.3233, 0.9631], ["O", 0.4868, 0.4816, 0.9643], ["Ga", 0.1594, 0.0001, 0.9483], ["Ga", 0.5068, 0.6699, 0.6759], ["O", 0.3181, 0.0276, 0.7653], ["Ga", 0.9749, 0.146, 0.9455], ["Ga", 0.5025, 0.0193, 0.7004], ["O", 0.1336, 0.3297, 0.9631], ["Ga", 0.6349, 0.2882, 0.7435], ["N", 0.0575, 0.3878, 0.7171], ["Ga", 0.0432, 0.5056, 0.7477], ["Ga", 0.6591, 0.5264, 0.634], ["O", 0.5258, 0.6632, 0.8145], ["Ga", 0.1709, 0.791, 0.684], ["O", 0.1362, 0.6151, 0.6682], ["Ga", 0.621, 0.0463, 0.8307], ["O", 0.0058, 0.5116, 0.9662], ["Ga", 0.5131, 0.1911, 0.6353], ["N", 0.7424, 0.7066, 0.7228], ["N", 0.6447, 0.3034, 0.7825], ["O", 0.8298, 0.171, 0.9648], ["Ga", 0.2103, 0.5481, 0.6358], ["O", 0.308, 0.4791, 0.7723], ["Ga", 0.749, 0.8787, 0.728], ["Ga", 0.6474, 0.0224, 0.7617], ["N", 0.9366, 0.6572, 0.8042], ["Ga", 0.7587, 0.1194, 0.6729], ["Ga", 0.5679, 0.5353, 0.7325], ["Ga", 0.8497, 0.3464, 0.6277], ["Ga", 0.7916, 0.7821, 0.9441], ["Ga", 0.39, 0.6738, 0.8384], ["N", 0.3383, 0.5163, 0.6612], ["O", 0.9247, 0.8627, 0.8639], ["Ga", 0.8033, 0.8512, 0.6337], ["Ga", 0.971, 0.4489, 0.6846], ["O", 0.9413, 0.771, 0.9221], ["N", 0.6206, 0.1141, 0.7317], ["Ga", 0.548, 0.8852, 0.6334], ["O", 0.6729, 0.6798, 0.9095], ["O", 0.6098, 0.555, 0.7751], ["Ga", 0.1878, 0.5179, 0.942], ["Ga", 0.7214, 0.2349, 0.9403], ["O", 0.1533, 0.8341, 0.9652], ["O", 0.4828, 0.9849, 0.9666], ["Ga", 0.1069, 0.6492, 0.7986]]}, "structure_after_r2scan": {"lattice_angstrom": [[9.228, 5.328, 0.0], [-9.228, 5.328, 0.0], [0.0, 0.0, 47.419]], "sites_fractional": [["Si", 0.0075, 0.5056, 0.5775], ["Si", 0.1682, 0.8352, 0.5784], ["Si", 0.9997, 0.003, 0.5802], ["Si", 0.1699, 0.3406, 0.5793], ["Si", 0.3387, 0.6748, 0.5781], ["Si", 0.337, 0.1696, 0.5802], ["Si", 0.501, 0.5013, 0.5776], ["Si", 0.6644, 0.8315, 0.575], ["Si", 0.5034, 0.0047, 0.5777], ["Si", 0.6724, 0.3388, 0.5785], ["Si", 0.8345, 0.671, 0.5783], ["Si", 0.8376, 0.1703, 0.5758], ["C", 0.1711, 0.671, 0.5648], ["C", 0.3359, 0.0035, 0.5654], ["C", 0.1686, 0.1699, 0.5669], ["C", 0.3364, 0.5055, 0.5652], ["C", 0.5015, 0.8384, 0.564], ["C", 0.5025, 0.3345, 0.5653], ["C", 0.6676, 0.6663, 0.5637], ["C", 0.8347, 0.0005, 0.5647], ["C", 0.6691, 0.1707, 0.5646], ["C", 0.8383, 0.5054, 0.5655], ["C", 0.001, 0.8373, 0.5656], ["C", 0.0045, 0.338, 0.5638], ["Si", 0.1674, 0.6672, 0.5249], ["Si", 0.3338, 0.001, 0.5253], ["Si", 0.1668, 0.1668, 0.5259], ["Si", 0.3334, 0.5008, 0.5252], ["Si", 0.4995, 0.8341, 0.5244], ["Si", 0.5001, 0.3327, 0.5252], ["Si", 0.6667, 0.6659, 0.5244], ["Si", 0.8344, 1.0, 0.5247], ["Si", 0.6665, 0.1675, 0.5248], ["Si", 0.8341, 0.5009, 0.5252], ["Si", 0.9999, 0.8343, 0.5254], ["Si", 0.0014, 0.3345, 0.5246], ["C", 0.1667, 0.5, 0.5117], ["C", 0.3333, 0.8333, 0.5117], ["C", 0.1667, 1.0, 0.5117], ["C", 0.3333, 0.3333, 0.5117], ["C", 0.5, 0.6667, 0.5117], ["C", 0.5, 0.1667, 0.5117], ["C", 0.6667, 0.5, 0.5117], ["C", 0.8333, 0.8333, 0.5117], ["C", 0.6667, 1.0, 0.5117], ["C", 0.8333, 0.3333, 0.5117], ["C", 0.0, 0.6667, 0.5117], ["C", 0.0, 0.1667, 0.5117], ["Si", 0.1667, 0.5, 0.4717], ["Si", 0.3333, 0.8333, 0.4717], ["Si", 0.1667, 1.0, 0.4717], ["Si", 0.3333, 0.3333, 0.4717], ["Si", 0.5, 0.6667, 0.4717], ["Si", 0.5, 0.1667, 0.4717], ["Si", 0.6667, 0.5, 0.4717], ["Si", 0.8333, 0.8333, 0.4717], ["Si", 0.6667, 1.0, 0.4717], ["Si", 0.8333, 0.3333, 0.4717], ["Si", 0.0, 0.6667, 0.4717], ["Si", 0.0, 0.1667, 0.4717], ["C", 0.1667, 0.6667, 0.4584], ["C", 0.3333, 0.0, 0.4584], ["C", 0.1667, 0.1667, 0.4584], ["C", 0.3333, 0.5, 0.4584], ["C", 0.5, 0.8333, 0.4584], ["C", 0.5, 0.3333, 0.4584], ["C", 0.6667, 0.6667, 0.4584], ["C", 0.8333, 0.0, 0.4584], ["C", 0.6667, 0.1667, 0.4584], ["C", 0.8333, 0.5, 0.4584], ["C", 0.0, 0.8333, 0.4584], ["C", 0.0, 0.3333, 0.4584], ["Si", 0.1667, 0.6667, 0.4186], ["Si", 0.3333, 0.0, 0.4186], ["Si", 0.1667, 0.1667, 0.4186], ["Si", 0.3333, 0.5, 0.4186], ["Si", 0.5, 0.8333, 0.4186], ["Si", 0.5, 0.3333, 0.4186], ["Si", 0.6667, 0.6667, 0.4186], ["Si", 0.8333, 0.0, 0.4186], ["Si", 0.6667, 0.1667, 0.4186], ["Si", 0.8333, 0.5, 0.4186], ["Si", 0.0, 0.8333, 0.4186], ["Si", 0.0, 0.3333, 0.4186], ["C", 1.0, 0.5, 0.4055], ["C", 0.1667, 0.8333, 0.4055], ["C", 0.0, 0.0, 0.4055], ["C", 0.1667, 0.3333, 0.4055], ["C", 0.3333, 0.6667, 0.4055], ["C", 0.3333, 0.1667, 0.4055], ["C", 0.5, 0.5, 0.4055], ["C", 0.6667, 0.8333, 0.4055], ["C", 0.5, 1.0, 0.4055], ["C", 0.6667, 0.3333, 0.4055], ["C", 0.8333, 0.6667, 0.4055], ["C", 0.8333, 0.1667, 0.4055], ["Si", 1.0, 0.5, 0.3655], ["Si", 0.1667, 0.8333, 0.3655], ["Si", 0.0, 0.0, 0.3655], ["Si", 0.1667, 0.3333, 0.3655], ["Si", 0.3333, 0.6667, 0.3655], ["Si", 0.3333, 0.1667, 0.3655], ["Si", 0.5, 0.5, 0.3655], ["Si", 0.6667, 0.8333, 0.3655], ["Si", 0.5, 1.0, 0.3655], ["Si", 0.6667, 0.3333, 0.3655], ["Si", 0.8333, 0.6667, 0.3655], ["Si", 0.8333, 0.1667, 0.3655], ["C", 0.1667, 0.6667, 0.3522], ["C", 0.3333, 0.0, 0.3522], ["C", 0.1667, 0.1667, 0.3522], ["C", 0.3333, 0.5, 0.3522], ["C", 0.5, 0.8333, 0.3522], ["C", 0.5, 0.3333, 0.3522], ["C", 0.6667, 0.6667, 0.3522], ["C", 0.8333, 0.0, 0.3522], ["C", 0.6667, 0.1667, 0.3522], ["C", 0.8333, 0.5, 0.3522], ["C", 0.0, 0.8333, 0.3522], ["C", 0.0, 0.3333, 0.3522], ["H", 0.1667, 0.6667, 0.3297], ["H", 0.3333, 0.0, 0.3297], ["H", 0.1667, 0.1667, 0.3297], ["H", 0.3333, 0.5, 0.3297], ["H", 0.5, 0.8333, 0.3297], ["H", 0.5, 0.3333, 0.3297], ["H", 0.6667, 0.6667, 0.3297], ["H", 0.8333, 0.0, 0.3297], ["H", 0.6667, 0.1667, 0.3297], ["H", 0.8333, 0.5, 0.3297], ["H", 0.0, 0.8333, 0.3297], ["H", 0.0, 0.3333, 0.3297], ["Si", 0.9976, 0.4978, 0.001], ["Si", 0.1635, 0.8294, 0.001], ["Si", 0.9948, 0.9942, 1.0], ["Si", 0.1598, 0.3298, 0.9989], ["Si", 0.3309, 0.663, 0.9992], ["Si", 0.3307, 0.1637, 0.0006], ["Si", 0.4959, 0.494, 0.9983], ["Si", 0.6641, 0.8283, 0.9985], ["Si", 0.4949, 0.9931, 0.0001], ["Si", 0.663, 0.327, 0.9987], ["Si", 0.8297, 0.6593, 0.0015], ["Si", 0.829, 0.1631, 0.0003], ["C", 0.1656, 0.6647, 0.0134], ["C", 0.3297, 0.9969, 0.0132], ["C", 0.163, 0.1643, 0.0124], ["C", 0.3292, 0.4951, 0.0119], ["C", 0.4977, 0.828, 0.0129], ["C", 0.4977, 0.3297, 0.0129], ["C", 0.663, 0.6617, 0.0126], ["C", 0.8303, 0.9969, 0.0129], ["C", 0.663, 0.1617, 0.013], ["C", 0.8298, 0.4938, 0.0135], ["C", 0.9969, 0.8294, 0.0137], ["C", 0.9963, 0.3302, 0.0132], ["Si", 0.1668, 0.6667, 0.0532], ["Si", 0.3327, 0.9994, 0.0531], ["Si", 0.166, 0.1668, 0.0528], ["Si", 0.3326, 0.4989, 0.0524], ["Si", 0.4999, 0.8321, 0.0527], ["Si", 0.4999, 0.3329, 0.0527], ["Si", 0.6655, 0.6657, 0.0526], ["Si", 0.8326, 0.9993, 0.0528], ["Si", 0.6662, 0.1659, 0.0528], ["Si", 0.8324, 0.4984, 0.0531], ["Si", 0.9995, 0.8329, 0.0533], ["Si", 0.9994, 0.3328, 0.0531], ["C", 0.1667, 0.5, 0.0663], ["C", 0.3333, 0.8333, 0.0663], ["C", 0.1667, 1.0, 0.0663], ["C", 0.3333, 0.3333, 0.0663], ["C", 0.5, 0.6667, 0.0663], ["C", 0.5, 0.1667, 0.0663], ["C", 0.6667, 0.5, 0.0663], ["C", 0.8333, 0.8333, 0.0663], ["C", 0.6667, 1.0, 0.0663], ["C", 0.8333, 0.3333, 0.0663], ["C", 0.0, 0.6667, 0.0663], ["C", 0.0, 0.1667, 0.0663], ["Si", 0.1667, 0.5, 0.1062], ["Si", 0.3333, 0.8333, 0.1062], ["Si", 0.1667, 1.0, 0.1062], ["Si", 0.3333, 0.3333, 0.1062], ["Si", 0.5, 0.6667, 0.1062], ["Si", 0.5, 0.1667, 0.1062], ["Si", 0.6667, 0.5, 0.1062], ["Si", 0.8333, 0.8333, 0.1062], ["Si", 0.6667, 1.0, 0.1062], ["Si", 0.8333, 0.3333, 0.1062], ["Si", 0.0, 0.6667, 0.1062], ["Si", 0.0, 0.1667, 0.1062], ["C", 0.1667, 0.6667, 0.1195], ["C", 0.3333, 0.0, 0.1195], ["C", 0.1667, 0.1667, 0.1195], ["C", 0.3333, 0.5, 0.1195], ["C", 0.5, 0.8333, 0.1195], ["C", 0.5, 0.3333, 0.1195], ["C", 0.6667, 0.6667, 0.1195], ["C", 0.8333, 0.0, 0.1195], ["C", 0.6667, 0.1667, 0.1195], ["C", 0.8333, 0.5, 0.1195], ["C", 0.0, 0.8333, 0.1195], ["C", 0.0, 0.3333, 0.1195], ["Si", 0.1667, 0.6667, 0.1593], ["Si", 0.3333, 0.0, 0.1593], ["Si", 0.1667, 0.1667, 0.1593], ["Si", 0.3333, 0.5, 0.1593], ["Si", 0.5, 0.8333, 0.1593], ["Si", 0.5, 0.3333, 0.1593], ["Si", 0.6667, 0.6667, 0.1593], ["Si", 0.8333, 0.0, 0.1593], ["Si", 0.6667, 0.1667, 0.1593], ["Si", 0.8333, 0.5, 0.1593], ["Si", 0.0, 0.8333, 0.1593], ["Si", 0.0, 0.3333, 0.1593], ["C", 1.0, 0.5, 0.1725], ["C", 0.1667, 0.8333, 0.1725], ["C", 0.0, 0.0, 0.1725], ["C", 0.1667, 0.3333, 0.1725], ["C", 0.3333, 0.6667, 0.1725], ["C", 0.3333, 0.1667, 0.1725], ["C", 0.5, 0.5, 0.1725], ["C", 0.6667, 0.8333, 0.1725], ["C", 0.5, 1.0, 0.1725], ["C", 0.6667, 0.3333, 0.1725], ["C", 0.8333, 0.6667, 0.1725], ["C", 0.8333, 0.1667, 0.1725], ["Si", 1.0, 0.5, 0.2124], ["Si", 0.1667, 0.8333, 0.2124], ["Si", 0.0, 0.0, 0.2124], ["Si", 0.1667, 0.3333, 0.2124], ["Si", 0.3333, 0.6667, 0.2124], ["Si", 0.3333, 0.1667, 0.2124], ["Si", 0.5, 0.5, 0.2124], ["Si", 0.6667, 0.8333, 0.2124], ["Si", 0.5, 1.0, 0.2124], ["Si", 0.6667, 0.3333, 0.2124], ["Si", 0.8333, 0.6667, 0.2124], ["Si", 0.8333, 0.1667, 0.2124], ["C", 0.1667, 0.6667, 0.2257], ["C", 0.3333, 0.0, 0.2257], ["C", 0.1667, 0.1667, 0.2257], ["C", 0.3333, 0.5, 0.2257], ["C", 0.5, 0.8333, 0.2257], ["C", 0.5, 0.3333, 0.2257], ["C", 0.6667, 0.6667, 0.2257], ["C", 0.8333, 0.0, 0.2257], ["C", 0.6667, 0.1667, 0.2257], ["C", 0.8333, 0.5, 0.2257], ["C", 0.0, 0.8333, 0.2257], ["C", 0.0, 0.3333, 0.2257], ["H", 0.1667, 0.6667, 0.2483], ["H", 0.3333, 0.0, 0.2483], ["H", 0.1667, 0.1667, 0.2483], ["H", 0.3333, 0.5, 0.2483], ["H", 0.5, 0.8333, 0.2483], ["H", 0.5, 0.3333, 0.2483], ["H", 0.6667, 0.6667, 0.2483], ["H", 0.8333, 0.0, 0.2483], ["H", 0.6667, 0.1667, 0.2483], ["H", 0.8333, 0.5, 0.2483], ["H", 0.0, 0.8333, 0.2483], ["H", 0.0, 0.3333, 0.2483], ["Ga", 0.1555, 0.0724, 0.6903], ["Ga", 0.9043, 0.0379, 0.793], ["Ga", 0.4779, 0.6202, 0.905], ["O", 0.0723, 0.7601, 0.719], ["N", 0.9947, 0.0021, 0.6188], ["O", 0.8254, 0.0296, 0.702], ["N", 0.5953, 0.1483, 0.6712], ["O", 0.1657, 0.9485, 0.8282], ["O", 0.0295, 0.4302, 0.7859], ["O", 0.3879, 0.003, 0.8748], ["N", 0.9927, 0.9889, 0.9631], ["O", 0.5003, 0.4917, 0.6121], ["N", 0.178, 0.9437, 0.6689], ["Ga", 0.1487, 0.3623, 0.7966], ["Ga", 0.6363, 0.343, 0.687], ["Ga", 0.9645, 0.7976, 0.8259], ["Ga", 0.8757, 0.196, 0.8876], ["N", 0.217, 0.1934, 0.8677], ["O", 0.5279, 0.3657, 0.6575], ["O", 0.4103, 0.5568, 0.8691], ["Ga", 0.8366, 0.6905, 0.8887], ["N", 0.5423, 0.3434, 0.7205], ["Ga", 0.4549, 0.1552, 0.7909], ["Ga", 0.0469, 0.0273, 0.8868], ["Ga", 0.549, 0.8844, 0.9443], ["O", 0.287, 0.466, 0.9151], ["O", 0.4694, 0.0382, 0.8184], ["O", 0.8802, 0.5049, 0.7476], ["Ga", 0.4363, 0.4567, 0.801], ["O", 0.7247, 0.0334, 0.7992], ["O", 0.8523, 0.3228, 0.9115], ["O", 0.7431, 0.9745, 0.6481], ["O", 0.3864, 0.266, 0.8099], ["N", 0.6853, 0.3469, 0.6158], ["Ga", 0.241, 0.852, 0.7447], ["Ga", 0.6667, 0.7319, 0.7858], ["Ga", 0.0264, 0.1951, 0.6372], ["Ga", 0.3353, 0.343, 0.639], ["O", 0.471, 0.7895, 0.91], ["O", 0.8809, 0.5637, 0.8731], ["O", 0.4934, 0.8292, 0.6714], ["Ga", 0.3125, 0.9078, 0.8398], ["N", 0.9427, 0.0926, 0.9076], ["O", 0.8373, 0.6558, 0.9668], ["N", 0.2216, 0.676, 0.7607], ["O", 0.645, 0.8105, 0.6092], ["Ga", 0.2049, 0.1489, 0.8284], ["O", 0.3326, 0.8581, 0.7103], ["N", 0.1732, 0.2269, 0.6687], ["O", 0.1856, 0.0169, 0.9109], ["O", 0.0178, 0.5038, 0.6125], ["Ga", 0.9821, 0.1677, 0.7244], ["Ga", 0.2342, 0.4006, 0.6928], ["O", 0.1655, 0.835, 0.6123], ["N", 0.8347, 0.4909, 0.6863], ["O", 0.2496, 0.7146, 0.8283], ["O", 0.8476, 0.8478, 0.8019], ["O", 0.5064, 0.8538, 0.851], ["O", 0.0457, 0.3735, 0.8728], ["O", 0.4245, 0.564, 0.7169], ["O", 0.1083, 0.1003, 0.7249], ["N", 0.3393, 0.1667, 0.6179], ["Ga", 0.3485, 0.1475, 0.8897], ["O", 0.8186, 0.676, 0.6133], ["O", 0.3252, 0.1585, 0.9651], ["N", 0.0758, 0.172, 0.8059], ["O", 0.1056, 0.6049, 0.9188], ["O", 0.6305, 0.0545, 0.9197], ["Ga", 0.7859, 0.4854, 0.7842], ["Ga", 0.4968, 0.326, 0.9469], ["Ga", 0.3841, 0.6454, 0.7521], ["Ga", 0.5362, 0.9591, 0.8866], ["O", 0.2736, 0.4537, 0.8261], ["O", 0.85, 0.1813, 0.6098], ["Ga", 0.8757, 0.6244, 0.7165], ["Ga", 0.2302, 0.3835, 0.8759], ["Ga", 0.0056, 0.6618, 0.9455], ["O", 0.3264, 0.6596, 0.9646], ["O", 0.7138, 0.1059, 0.8645], ["N", 0.177, 0.3547, 0.6158], ["N", 0.6655, 0.8249, 0.9623], ["Ga", 0.1677, 0.9855, 0.6312], ["O", 0.4841, 0.2951, 0.9095], ["O", 0.8601, 0.0421, 0.7544], ["N", 0.5879, 0.8023, 0.7567], ["O", 0.5126, 0.0092, 0.6133], ["O", 0.6796, 0.6833, 0.6577], ["N", 0.9269, 0.2865, 0.6591], ["O", 0.3509, 0.6956, 0.6132], ["Ga", 0.979, 0.4904, 0.8908], ["N", 0.653, 0.3181, 0.9627], ["O", 0.4887, 0.4769, 0.964], ["Ga", 0.1618, 0.9962, 0.9486], ["Ga", 0.5101, 0.6615, 0.6761], ["O", 0.329, 0.0155, 0.7656], ["Ga", 0.9774, 0.1417, 0.9458], ["Ga", 0.5072, 0.9958, 0.6985], ["O", 0.1347, 0.3259, 0.9633], ["Ga", 0.6162, 0.2547, 0.743], ["N", 0.0655, 0.3776, 0.717], ["Ga", 0.0521, 0.4951, 0.7475], ["Ga", 0.6623, 0.5209, 0.634], ["O", 0.5355, 0.6501, 0.8147], ["Ga", 0.1738, 0.7828, 0.6843], ["O", 0.1405, 0.6075, 0.6684], ["Ga", 0.6275, 0.0268, 0.8308], ["O", 0.0076, 0.5087, 0.9662], ["Ga", 0.5175, 0.1865, 0.6353], ["N", 0.7487, 0.6942, 0.7233], ["N", 0.6502, 0.2848, 0.7815], ["O", 0.8318, 0.1666, 0.9647], ["Ga", 0.2146, 0.5424, 0.6358], ["O", 0.3206, 0.4649, 0.7713], ["Ga", 0.7561, 0.8676, 0.7278], ["Ga", 0.6533, 0.0072, 0.7617], ["N", 0.9421, 0.6375, 0.8051], ["Ga", 0.7661, 0.1144, 0.6728], ["Ga", 0.5747, 0.5223, 0.7327], ["Ga", 0.8538, 0.3412, 0.6276], ["Ga", 0.7955, 0.7805, 0.9443], ["Ga", 0.3959, 0.6569, 0.8383], ["N", 0.3421, 0.51, 0.661], ["O", 0.93, 0.8521, 0.8636], ["Ga", 0.8043, 0.8459, 0.6337], ["Ga", 0.978, 0.4401, 0.6849], ["O", 0.9429, 0.7657, 0.9217], ["N", 0.6208, 0.0912, 0.7309], ["Ga", 0.5468, 0.8774, 0.6331], ["O", 0.6748, 0.6744, 0.9091], ["O", 0.618, 0.5395, 0.7752], ["Ga", 0.188, 0.5132, 0.9425], ["Ga", 0.7203, 0.2254, 0.9403], ["O", 0.1541, 0.83, 0.9652], ["O", 0.4834, 0.9802, 0.9663], ["Ga", 0.113, 0.6317, 0.7989]]}, "definitions": "The barrier for holes is the channel's valence edge less the insulator's, and that for electrons is the insulator's conduction edge less the channel's. By our own rule, the glass's valence edge passes over one filled level for every 20 anions, which in oxides usually puts it 0.2 to 0.7 eV under the highest, and with nitrogen can put it further. Its conduction edge passes over up to as many empty levels that are spread over fewer than ten atoms.", "run_times": ["r²SCAN and HSE06 on the channel's crystal (8 atoms): 8 s on 16 vCPUs (Intel Xeon).", "melt, quench and vibrations of the glass with PET-MAD, 6 runs (129 atoms): 2,944 to 3,300 s each on 4 vCPUs (AMD EPYC).", "r²SCAN relaxation of the glass in the DFT code, 6 runs (129 atoms): 248 to 1,184 s each on 16 vCPUs (Intel Xeon).", "levels of the glass in the DFT code, once with HSE06 and twice with dielectric-dependent PBE0, 6 runs (129 atoms): 490 to 1,210 s each on 16 vCPUs (AMD EPYC, Intel Xeon).", "melt and quench of the insulator on the channel with PET-MAD, 10 runs (303 atoms): 1,044 to 2,147 s each on 16 vCPUs (AMD EPYC).", "r²SCAN relaxation of the stack in the DFT code, 10 runs (399 atoms): 216 to 595 s each on 16 vCPUs (Intel Xeon)."]}